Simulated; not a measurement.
{"step": "Al(CH3CH(CH3)O)(CH3)2* → Al(CH3)2* + CH3CH(CH3)O*", "face": "Al₃Ti(110)", "about": "Part of a network of reactions for the thermal atomic layer deposition of Al3Ti on itself. The slab was cut from the crystal at rev-vdW-DF2's lattice (a = 3.833, c = 8.610 Å), and is 8.1 Å thick, with its lowest 57% of atoms held and Al outermost. In rev-vdW-DF2 it had the lowest surface energy of 23 endings of 9 low-index faces that aren't polar, each in its smallest cell, at chemical potentials midway between those of the film's equilibria with its two neighbouring solids. In rev-vdW-DF2's tests of this slab with Cl, CO and an adatom, a finer k-mesh than the energies' moved an energy of adsorption by up to 0.03 eV (1.9%), a wider cell (where the site was the same) by 0.007 eV (0.5%), and more held layers by 0.07 eV (4.5%), where the percentages are of those energies' mean size.", "method": "Plane-wave PAW DFT in our DFT code. rev-vdW-DF2 made the structures and vibrations, from starts that learned potentials proposed, and r²SCAN+rVV10, optB88-vdW and RPBE are single points on those structures. optB88-vdW is close kin to rev-vdW-DF2, so their agreement shows little, and RPBE has no dispersion, so it binds large fragments too weakly. A star marks what is adsorbed. Each fragment is alone in its cell on a clean face, where a film that grows is crowded and rough. Energies are electronic, with no zero-point energy unless they say so. The slab is Al66Ti18, with its lowest 48 atoms held, in a cell of 1.40 nm² by 27.5 Å, with a dipole correction. Its k-mesh is 2×2 shifted for structures and 3×3 shifted for energies, which are extrapolated from a Gaussian smearing of 0.2 eV. Each energy had a search for lower electronic states. rev-vdW-DF2's also tested for a magnet, and the other methods have spin only where it found one. Wavenumbers are with the slab held still, so by the reduced mass the stretch of a bond to one of its atoms is too low, by up to about half where that atom is much the lighter. Reactants and products are each at their lowest found, and apart, from runs that aren't among those timed here. Free molecules and solids were relaxed in rev-vdW-DF2 too, in cells and meshes of their own, and each method has one cutoff for them and the slab. Atoms count as bonded within 1.22 times the sum of their covalent radii plus 0.1 Å, and hollows of different stacking aren't told apart.", "search": "The learned potential PET-MAD began 18 scans and 40 guesses with the bonds half made, and refined the lowest, which it also tried at 24 other places. Another learned potential climbed from 32 copies of the lowest tops. DFT tried 3 of the lowest paths, and a lower one may exist. Moves between sites and conformers are taken to be faster than the step. One calculator jumped between all these structures, which is the likely cause of any warning on its trajectory's energy.", "known_errors": ["Against 15 barriers of small molecules on Ru, Rh, Ir and NiAl, derived from measurements (three are those of functionals that match molecular beams, one of them RPBE), the mean absolute error was 0.41 eV (46% of the mean size) in rev-vdW-DF2, 0.50 (55%) in r²SCAN+rVV10, 0.35 (39%) in optB88-vdW and 0.16 (18%) in RPBE. On average rev-vdW-DF2 put the 7 from the gas 0.56 eV (77%) too low, the 5 splittings on the surface 0.29 eV (31%) too low and the 3 recombinations 0.28 eV (22%) too high. In rev-vdW-DF2, 29 differences between them of over 0.2 eV (0.87 on average) were 58% off, and 86% had the right sign. So rev-vdW-DF2 missed our pass mark (0.2 eV and 25%, with differences under 50% off and 85% right in sign). RPBE met it. Trends between faces are barely tested. No measured case had a halogen, a precursor or a large ligand, or was on Mo or a silicide.", "In all 26 whole reactions that were checked against tabulated enthalpies (of metal halides, carbonyls and RuO₄), all four methods put the way from the gaseous precursor to the film too far uphill, by a mean 1.6 to 1.9 eV a molecule (47% to 57% of the mean size). Their spread doesn't show this error, and how it's shared among the steps is unknown.", "A random 162 steps were searched again on PET-MAD alone, about three times as hard and from another seed. In rev-vdW-DF2 its top was over 0.1 eV lower (about 14% of a typical barrier) in 24, and that much higher in 11. Only 10 of the lower ones were converged saddles that lead to the products, and those were at most 0.5 eV lower.", "As a test of the program alone, VASP made r²SCAN+rVV10 single points on the same structures for 1099 steps of smaller fragments without spin. Its barriers differed from our DFT code's by a mean 0.004 eV (0.6% of their mean size), and by at most 0.03."], "outcome": "On the lowest proposed path DFT couldn't converge this step's saddle, so the barrier is only an estimate, which may be too high or too low. The top is no stationary point: DFT relaxed it with its reacting coordinates held where PET-MAD's path was highest, and with springs on any other bond within the adsorbate that was about to part. ", "in_rev-vdW-DF2": {"apart": {"Al(CH3)2*": "Al to 4 Al and 1 Ti", "CH3CH(CH3)O*": "O to 2 Al"}, "at_the_top": {"bonds_to_the_slab_Å": {"Al1–Al(s)": [2.74, 2.83, 3.07, 3.07], "Al1–Ti(s)": [2.76], "O20–Al(s)": [1.94, 1.97]}, "own_bonds_Å": {"Al1–C2": 1.99, "Al1–C6": 2.08, "C10–C14": 1.52, "C14–C16": 1.52, "C14–O20": 1.48}, "bader_charge_e": -1.21, "bader_charges_e": {"Al1": 1.32, "C2": -0.68, "C6": -0.78, "C10": 0.01, "C14": 0.41, "C16": 0.02, "O20": -1.45}, "work_function_eV": {"clean": 4.3, "with_it": 3.97}, "d_band_centre_of_the_bonded_atoms_when_clean_eV": 1.23, "largest_move_of_a_slab_atom_Å": 0.11, "wavenumbers_cm-1": "88i 48 56 68 76 102 125 142 147 162 190 202 210 212 233 251 279 392 459 489 517 524 568 610 621 678 762 884 905 921 1076 1132 1153 1162 1181 1300 1320 1352 1367 1376 1391 1394 1400 1427 1429 1440 1450 2860 2883 2905 2930 2932 2935 2971 2984 2990 2996 2998 3009 3018"}}, "notes": ["Al(CH3CH(CH3)O)(CH3)2* has no energy, as it relaxed to Al(CH3CH(CH3)O)(CH3)* + CH3*.", "No barrier was sought between the gas and its adsorbed state."], "run_times": ["a search for a fragment's poses with the learned potential PET-MAD (104 atoms): 1,168 s on 16 vCPUs (Intel Xeon).", "a search for a step's saddles with the learned potential PET-MAD (104 atoms): 782 s on 16 vCPUs (AMD EPYC).", "rev-vdW-DF2 search for a saddle and its ends in our DFT code, with the learned potential PET-MAD choosing the steps, 2 runs (104 atoms): 171 to 853 s each on 16 vCPUs (AMD EPYC).", "rev-vdW-DF2 relaxation of a slab in our DFT code (84 atoms): 22 s on 16 vCPUs (AMD EPYC).", "rev-vdW-DF2 single point on a slab in our DFT code, with a search for lower electronic states, 3 runs (84 to 104 atoms): 15 to 566 s each on 16 vCPUs (AMD EPYC, Intel Xeon).", "r²SCAN+rVV10 single point on a slab in our DFT code, with a search for lower electronic states, 2 runs (84 to 104 atoms): 85 to 658 s each on 16 vCPUs (AMD EPYC, Intel Xeon).", "optB88-vdW single point on a slab in our DFT code, with a search for lower electronic states, 2 runs (84 to 104 atoms): 29 to 44 s each on 16 vCPUs (AMD EPYC).", "RPBE single point on a slab in our DFT code, with a search for lower electronic states, 2 runs (84 to 104 atoms): 21 to 99 s each on 16 vCPUs (AMD EPYC, Intel Xeon).", "searches for saddles and their ends with a learned potential, and not DFT (104 atoms): 29 s on one shared H100.", "rev-vdW-DF2 force constants of an adsorbate by finite differences in our DFT code, 4 runs (104 atoms): 384 to 580 s each on 16 vCPUs (AMD EPYC, Intel Xeon)."]}